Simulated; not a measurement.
{"material": "amorphous Zr₀.₆Hf₀.₄O₂ on Si", "family": "amorphous insulators on silicon, germanium and other cubic channels", "design": {"channel": "Si", "host": "Zr", "guest": "Hf", "share": 0.4, "nitrogen": 0}, "what": "one periodic stack of amorphous Zr₀.₆Hf₀.₄O₂ and Si(001), with two interfaces", "formula": "Hf14Zr21O86Si88", "method": "A stack is periodic, with two abrupt interfaces on Si(001), and has no native oxide, interlayer, hydrogen or fixed charge. The insulator has just enough extra anions to take the electrons of the faces' cut bonds. The insulator was melted and quenched between the faces by the learned potential PET-MAD, with every mass set to 25 u, under restraints that keep the channel whole, its back bonds free of anions, the anions apart and the film unpolarised. Then r²SCAN relaxed it for up to about eight steps at one k-point, with the channel's inner planes held, and lined up the two sides by the potentials at their atoms. The insulator's edges are medians over 6 cells of the glass alone, which PET-MAD quenched and r²SCAN relaxed. They are from PBE0 with 1/ε∞ of exact exchange, in one snapshot of PET-MAD's zero-point and 300 K vibrations. The channel's edges are HSE06's at r²SCAN's lattice, with the valence edge raised as spin–orbit coupling raises r²SCAN's. The code is our DFT code, but for the channel's lattice and spin–orbit shift and the glass's ε∞, which are VASP's.", "check_against_measurements": {"summary": "This method failed its check, against internal photoemission from one group on 12 channels and photoemission from seven groups on silicon. Between channels, a change in the insulator's conduction edge over the channel's valence edge was 0.68 eV off (root mean square), where 0.5 was allowed and predicting no change gives 0.70. A change of insulator was 0.69 eV off for electrons, against 0.64, and 0.87 for holes, against 0.92. Without silica, both were about twice as far off as predicting no change. Against internal photoemission, the conduction edges of insulators other than silica lay 0.5 eV too low on silicon, on average, and 0.5 eV too high on germanium. Barriers for holes were 0.7 eV too high on average, and Al₂O₃'s and HfO₂'s on silicon 0.9 to 2.3 eV too high. Nine of the alloy channels weren't compared, SiGe among them. The channel's gap, which the barrier for electrons subtracts, is unchecked, as are the density, the permittivity and the bonds.", "properties": {}}, "caveats": ["The potential feels no long-range field, and it sets where the ions near the interface end up, and so the interface's dipole. Melting eight pairs again in r²SCAN moved their mean barriers by up to 0.7 eV, and the standard errors leave that out.", "A stack has a gap if r²SCAN gives it over 0.3 eV at its one k-point. The others are averaged in, and the mean is unsound if they are the majority.", "By our own rule, a cell is partly crystallised if its cations' strongest Bragg peak is over half a perfect crystal's. Glassy ones have 0.15 to 0.4 of it, and some lie between.", "The hybrid's gaps of these glasses can miss those of real films by about 2 eV either way. Silica's is 9.9 eV against a measured 8.9 (Afanas'ev and Stesmans, 2000)."], "why_null": "On silicon, melts by this potential put the conduction edges of Al₂O₃, AlN and ZrO₂ 0.9 to 1.7 eV below those from internal photoemission, so such melts' barriers are left null where the cations are mostly Al or mostly Zr.", "against_photoemission": "This very pair wasn't compared. In the check's ZrO₂ on Si, the insulator's conduction edge over the channel's valence edge is 0.57 eV below the median of 3 series of measurements (whose values span 1.0 eV), and the barrier for holes is 0.30 eV above the median of 3 series of measurements (whose values span 0.6 eV). This design may miss by another amount.", "this_stack": {"electron_barrier_ev": null, "hole_barrier_ev": null, "r2scan_gap_at_one_k_point_ev": 0.633}, "mean_of_all_stacks": {"electron_barrier_ev": null, "hole_barrier_ev": null, "percent_with_a_gap": 100.0}, "partly_crystallised": false, "strongest_bragg_peak_of_the_cations": 0.474, "mean_atom_of_the_channel_faces": {"bonds_to_insulator_anions": 1.938, "bonds_to_insulator_cations": 0.0, "bonds_along_the_face": 0.125, "share_with_under_four_bonds": 0.0}, "largest_force_left_ev_angstrom": 0.125, "quench_ps": 13.8, "structure_from_learned_potential": {"lattice_angstrom": [[10.88, 0.0, 0.0], [0.0, 10.88, 0.0], [0.0, 0.0, 29.648]], "sites_fractional": [["Si", 0.9745, 0.9663, 0.4607], ["Si", 0.2349, 0.2787, 0.4611], ["Si", 0.017, 0.5331, 0.4604], ["Si", 0.2319, 0.7307, 0.4545], ["Si", 0.5196, 0.04, 0.4609], ["Si", 0.7466, 0.2301, 0.457], ["Si", 0.4659, 0.4651, 0.4619], ["Si", 0.8262, 0.7954, 0.4732], ["Si", 0.1147, 0.388, 0.4102], ["Si", 0.362, 0.1334, 0.4165], ["Si", 0.1212, 0.8739, 0.4119], ["Si", 0.3765, 0.6182, 0.4132], ["Si", 0.6238, 0.3731, 0.4156], ["Si", 0.8811, 0.1169, 0.4121], ["Si", 0.6183, 0.8843, 0.4142], ["Si", 0.8658, 0.6382, 0.415], ["Si", 0.9997, 0.2495, 0.367], ["Si", 0.2497, 0.0012, 0.3684], ["Si", 0.9974, 0.7491, 0.3664], ["Si", 0.2504, 0.501, 0.3656], ["Si", 0.4969, 0.2496, 0.3684], ["Si", 0.7495, 0.9978, 0.3672], ["Si", 0.5013, 0.7496, 0.369], ["Si", 0.7472, 0.5023, 0.3693], ["Si", 0.125, 0.125, 0.3211], ["Si", 0.375, 0.375, 0.3211], ["Si", 0.125, 0.625, 0.3211], ["Si", 0.375, 0.875, 0.3211], ["Si", 0.625, 0.125, 0.3211], ["Si", 0.875, 0.375, 0.3211], ["Si", 0.625, 0.625, 0.3211], ["Si", 0.875, 0.875, 0.3211], ["Si", 0.0, 0.0, 0.2752], ["Si", 0.25, 0.25, 0.2752], ["Si", 0.0, 0.5, 0.2752], ["Si", 0.25, 0.75, 0.2752], ["Si", 0.5, 0.0, 0.2752], ["Si", 0.75, 0.25, 0.2752], ["Si", 0.5, 0.5, 0.2752], ["Si", 0.75, 0.75, 0.2752], ["Si", 0.125, 0.375, 0.2293], ["Si", 0.375, 0.125, 0.2293], ["Si", 0.125, 0.875, 0.2293], ["Si", 0.375, 0.625, 0.2293], ["Si", 0.625, 0.375, 0.2293], ["Si", 0.875, 0.125, 0.2293], ["Si", 0.625, 0.875, 0.2293], ["Si", 0.875, 0.625, 0.2293], ["Si", 0.0, 0.25, 0.1835], ["Si", 0.25, 0.0, 0.1835], ["Si", 0.0, 0.75, 0.1835], ["Si", 0.25, 0.5, 0.1835], ["Si", 0.5, 0.25, 0.1835], ["Si", 0.75, 0.0, 0.1835], ["Si", 0.5, 0.75, 0.1835], ["Si", 0.75, 0.5, 0.1835], ["Si", 0.125, 0.125, 0.1376], ["Si", 0.375, 0.375, 0.1376], ["Si", 0.125, 0.625, 0.1376], ["Si", 0.375, 0.875, 0.1376], ["Si", 0.625, 0.125, 0.1376], ["Si", 0.875, 0.375, 0.1376], ["Si", 0.625, 0.625, 0.1376], ["Si", 0.875, 0.875, 0.1376], ["Si", 0.0004, 0.0002, 0.0919], ["Si", 0.2513, 0.2476, 0.0915], ["Si", 0.0016, 0.5001, 0.0897], ["Si", 0.2516, 0.7493, 0.0902], ["Si", 0.5018, 0.9995, 0.0895], ["Si", 0.7497, 0.2489, 0.0898], ["Si", 0.5004, 0.5, 0.0914], ["Si", 0.7572, 0.746, 0.0908], ["Si", 0.1283, 0.3727, 0.0452], ["Si", 0.3749, 0.1254, 0.0432], ["Si", 0.1278, 0.8789, 0.0457], ["Si", 0.3774, 0.624, 0.044], ["Si", 0.625, 0.3768, 0.044], ["Si", 0.8782, 0.1235, 0.0443], ["Si", 0.6339, 0.8729, 0.0455], ["Si", 0.8862, 0.6277, 0.0408], ["Si", 0.0227, 0.23, 0.9989], ["Si", 0.2283, 0.0204, 0.9974], ["Si", 0.9982, 0.777, 0.9939], ["Si", 0.2673, 0.4806, 0.9986], ["Si", 0.4737, 0.2763, 0.9987], ["Si", 0.7803, 0.9732, 0.9988], ["Si", 0.5296, 0.7278, 0.001], ["Si", 0.7348, 0.5208, 0.9989], ["O", 0.8384, 0.4763, 0.6815], ["O", 0.1036, 0.8186, 0.5743], ["Zr", 0.4184, 0.0604, 0.8305], ["O", 0.1992, 0.7914, 0.7795], ["O", 0.3403, 0.6048, 0.5765], ["O", 0.7035, 0.8335, 0.5026], ["Zr", 0.5461, 0.8113, 0.741], ["O", 0.0956, 0.3643, 0.7623], ["O", 0.144, 0.438, 0.6777], ["O", 0.0579, 0.6596, 0.7245], ["Zr", 0.7775, 0.3082, 0.7079], ["O", 0.3976, 0.9313, 0.7071], ["O", 0.8732, 0.6186, 0.7974], ["O", 0.2717, 0.2318, 0.8317], ["Zr", 0.019, 0.0905, 0.6925], ["Zr", 0.1491, 0.8874, 0.8989], ["Hf", 0.0287, 0.7349, 0.7943], ["Hf", 0.3165, 0.7862, 0.5637], ["O", 0.783, 0.7376, 0.6932], ["O", 0.9846, 0.4688, 0.5082], ["O", 0.1299, 0.0932, 0.7718], ["O", 0.6298, 0.6228, 0.9863], ["O", 0.5456, 0.7099, 0.6777], ["O", 0.1966, 0.5407, 0.9562], ["O", 0.5628, 0.6249, 0.7626], ["O", 0.6155, 0.2527, 0.75], ["Hf", 0.8763, 0.3742, 0.9062], ["O", 0.1264, 0.1272, 0.9856], ["Zr", 0.4006, 0.62, 0.6443], ["O", 0.5587, 0.539, 0.6132], ["O", 0.8648, 0.1107, 0.7325], ["O", 0.624, 0.4481, 0.6949], ["O", 0.4668, 0.0284, 0.5114], ["O", 0.4379, 0.8908, 0.794], ["Zr", 0.4674, 0.7931, 0.8885], ["O", 0.0609, 0.7529, 0.8602], ["O", 0.3529, 0.3679, 0.4754], ["O", 0.8851, 0.8739, 0.9826], ["O", 0.3276, 0.9734, 0.5822], ["O", 0.4132, 0.1145, 0.6455], ["O", 0.8688, 0.8882, 0.5746], ["Zr", 0.5153, 0.1352, 0.7054], ["O", 0.3486, 0.2585, 0.5731], ["Zr", 0.6957, 0.2844, 0.8177], ["Hf", 0.0205, 0.9948, 0.5771], ["Hf", 0.4942, 0.4503, 0.7401], ["O", 0.935, 0.8675, 0.7556], ["O", 0.2538, 0.9947, 0.8458], ["O", 0.1374, 0.0759, 0.6236], ["O", 0.2575, 0.9608, 0.9483], ["Zr", 0.9829, 0.4354, 0.6412], ["O", 0.0074, 0.4943, 0.881], ["O", 0.0301, 0.0087, 0.5096], ["O", 0.5185, 0.9769, 0.8812], ["Zr", 0.6691, 0.852, 0.5681], ["O", 0.5581, 0.4313, 0.8096], ["O", 0.327, 0.4207, 0.7793], ["O", 0.5003, 0.7997, 0.574], ["Hf", 0.3908, 0.3755, 0.8407], ["O", 0.6295, 0.984, 0.7271], ["O", 0.3003, 0.7812, 0.6374], ["O", 0.1885, 0.1921, 0.6925], ["O", 0.6413, 0.0407, 0.5855], ["Zr", 0.4614, 0.4288, 0.5711], ["O", 0.1308, 0.6278, 0.4707], ["Hf", 0.6875, 0.6152, 0.813], ["Zr", 0.0999, 0.1403, 0.8384], ["O", 0.9705, 0.2808, 0.9514], ["O", 0.3721, 0.3792, 0.9817], ["O", 0.4862, 0.7851, 0.9529], ["O", 0.7208, 0.0926, 0.8168], ["O", 0.5154, 0.5015, 0.5112], ["O", 0.9049, 0.706, 0.5076], ["O", 0.8273, 0.3507, 0.7722], ["Zr", 0.247, 0.2872, 0.633], ["O", 0.9481, 0.9479, 0.6564], ["O", 0.6726, 0.1999, 0.6626], ["O", 0.9366, 0.2583, 0.6704], ["O", 0.0992, 0.3404, 0.5953], ["O", 0.6919, 0.8094, 0.7861], ["O", 0.5895, 0.6794, 0.8635], ["Zr", 0.2491, 0.2515, 0.7525], ["O", 0.2957, 0.7926, 0.4976], ["O", 0.7789, 0.4497, 0.8466], ["O", 0.1137, 0.5652, 0.803], ["O", 0.1366, 0.2522, 0.5013], ["Hf", 0.2614, 0.9423, 0.7578], ["O", 0.8237, 0.2671, 0.5012], ["Zr", 0.9526, 0.7816, 0.6885], ["O", 0.386, 0.112, 0.7643], ["Hf", 0.7404, 0.2108, 0.5984], ["O", 0.3534, 0.5652, 0.7111], ["O", 0.7214, 0.0261, 0.9523], ["O", 0.7856, 0.4672, 0.9516], ["Hf", 0.1805, 0.5275, 0.7367], ["O", 0.073, 0.7577, 0.9462], ["Hf", 0.1587, 0.5987, 0.8946], ["Zr", 0.6249, 0.1216, 0.9095], ["O", 0.3011, 0.4927, 0.8748], ["O", 0.2889, 0.7502, 0.8865], ["O", 0.5838, 0.2752, 0.5717], ["Hf", 0.2849, 0.9646, 0.6497], ["O", 0.1555, 0.9396, 0.7009], ["O", 0.745, 0.2453, 0.8877], ["O", 0.5261, 0.2127, 0.9526], ["O", 0.5125, 0.2204, 0.8527], ["Hf", 0.7768, 0.9794, 0.7688], ["Zr", 0.941, 0.7205, 0.5729], ["Zr", 0.9653, 0.4456, 0.8101], ["O", 0.9057, 0.1433, 0.5757], ["Hf", 0.4605, 0.1066, 0.5725], ["O", 0.3581, 0.43, 0.6322], ["Zr", 0.9807, 0.3027, 0.5384], ["Zr", 0.6989, 0.6021, 0.6567], ["O", 0.4017, 0.2956, 0.7106], ["O", 0.852, 0.3714, 0.5915], ["O", 0.9797, 0.2771, 0.8463], ["O", 0.0316, 0.018, 0.8782], ["O", 0.6364, 0.1327, 0.4682], ["O", 0.7518, 0.6972, 0.5974], ["O", 0.9783, 0.633, 0.6332]]}, "structure_after_r2scan": {"lattice_angstrom": [[10.88, 0.0, 0.0], [0.0, 10.88, 0.0], [0.0, 0.0, 29.648]], "sites_fractional": [["Si", 0.9778, 0.964, 0.4613], ["Si", 0.2383, 0.2794, 0.4619], ["Si", 0.0191, 0.5295, 0.4596], ["Si", 0.2318, 0.7267, 0.4548], ["Si", 0.5171, 0.041, 0.4622], ["Si", 0.7464, 0.2276, 0.4604], ["Si", 0.4681, 0.4636, 0.4627], ["Si", 0.8378, 0.7904, 0.4738], ["Si", 0.1166, 0.3847, 0.4098], ["Si", 0.3631, 0.1337, 0.4159], ["Si", 0.1237, 0.8732, 0.413], ["Si", 0.3771, 0.6155, 0.4145], ["Si", 0.626, 0.372, 0.4179], ["Si", 0.8813, 0.1164, 0.4149], ["Si", 0.6076, 0.8889, 0.4131], ["Si", 0.8681, 0.6366, 0.4142], ["Si", 0.9981, 0.2472, 0.3674], ["Si", 0.2499, 0.0001, 0.3684], ["Si", 0.9993, 0.7499, 0.3665], ["Si", 0.2511, 0.5005, 0.3657], ["Si", 0.4996, 0.2508, 0.3688], ["Si", 0.7501, 0.998, 0.3682], ["Si", 0.4992, 0.7463, 0.3689], ["Si", 0.7463, 0.501, 0.3697], ["Si", 0.125, 0.125, 0.3211], ["Si", 0.375, 0.375, 0.3211], ["Si", 0.125, 0.625, 0.3211], ["Si", 0.375, 0.875, 0.3211], ["Si", 0.625, 0.125, 0.3211], ["Si", 0.875, 0.375, 0.3211], ["Si", 0.625, 0.625, 0.3211], ["Si", 0.875, 0.875, 0.3211], ["Si", 0.0, 0.0, 0.2752], ["Si", 0.25, 0.25, 0.2752], ["Si", 0.0, 0.5, 0.2752], ["Si", 0.25, 0.75, 0.2752], ["Si", 0.5, 0.0, 0.2752], ["Si", 0.75, 0.25, 0.2752], ["Si", 0.5, 0.5, 0.2752], ["Si", 0.75, 0.75, 0.2752], ["Si", 0.125, 0.375, 0.2293], ["Si", 0.375, 0.125, 0.2293], ["Si", 0.125, 0.875, 0.2293], ["Si", 0.375, 0.625, 0.2293], ["Si", 0.625, 0.375, 0.2293], ["Si", 0.875, 0.125, 0.2293], ["Si", 0.625, 0.875, 0.2293], ["Si", 0.875, 0.625, 0.2293], ["Si", 0.0, 0.25, 0.1835], ["Si", 0.25, 0.0, 0.1835], ["Si", 0.0, 0.75, 0.1835], ["Si", 0.25, 0.5, 0.1835], ["Si", 0.5, 0.25, 0.1835], ["Si", 0.75, 0.0, 0.1835], ["Si", 0.5, 0.75, 0.1835], ["Si", 0.75, 0.5, 0.1835], ["Si", 0.125, 0.125, 0.1376], ["Si", 0.375, 0.375, 0.1376], ["Si", 0.125, 0.625, 0.1376], ["Si", 0.375, 0.875, 0.1376], ["Si", 0.625, 0.125, 0.1376], ["Si", 0.875, 0.375, 0.1376], ["Si", 0.625, 0.625, 0.1376], ["Si", 0.875, 0.875, 0.1376], ["Si", 0.0001, 0.0006, 0.0927], ["Si", 0.2512, 0.2477, 0.0916], ["Si", 0.0011, 0.5001, 0.0903], ["Si", 0.2517, 0.7494, 0.0908], ["Si", 0.5011, 0.9998, 0.0903], ["Si", 0.749, 0.2498, 0.0905], ["Si", 0.4994, 0.5007, 0.0913], ["Si", 0.7564, 0.7458, 0.0912], ["Si", 0.1268, 0.3734, 0.0457], ["Si", 0.3752, 0.1245, 0.0434], ["Si", 0.1275, 0.8789, 0.047], ["Si", 0.3753, 0.6251, 0.0435], ["Si", 0.6245, 0.3764, 0.0443], ["Si", 0.8768, 0.1243, 0.0456], ["Si", 0.6305, 0.8722, 0.0465], ["Si", 0.8853, 0.6271, 0.0413], ["Si", 0.0227, 0.2282, 0.0009], ["Si", 0.2272, 0.0195, 0.9989], ["Si", 0.9946, 0.78, 0.9968], ["Si", 0.2652, 0.4809, 0.9992], ["Si", 0.4723, 0.2775, 0.9999], ["Si", 0.7775, 0.9737, 0.002], ["Si", 0.5299, 0.7267, 0.0014], ["Si", 0.7342, 0.5198, 1.0], ["O", 0.8405, 0.4752, 0.6807], ["O", 0.1078, 0.8158, 0.5754], ["Zr", 0.4206, 0.0542, 0.831], ["O", 0.2039, 0.7752, 0.7785], ["O", 0.3469, 0.6032, 0.5773], ["O", 0.709, 0.8282, 0.4997], ["Zr", 0.5444, 0.8052, 0.7426], ["O", 0.103, 0.3576, 0.7638], ["O", 0.1493, 0.4347, 0.6788], ["O", 0.0579, 0.6474, 0.7265], ["Zr", 0.7833, 0.3073, 0.7075], ["O", 0.3927, 0.9083, 0.7109], ["O", 0.8773, 0.6114, 0.7993], ["O", 0.2796, 0.2226, 0.8343], ["Zr", 0.0242, 0.0859, 0.6904], ["Zr", 0.1502, 0.8789, 0.9018], ["Hf", 0.0309, 0.7251, 0.7958], ["Hf", 0.3199, 0.7841, 0.564], ["O", 0.7899, 0.7341, 0.6937], ["O", 0.983, 0.4593, 0.5061], ["O", 0.1335, 0.0893, 0.7732], ["O", 0.6298, 0.6219, 0.9867], ["O", 0.5493, 0.7036, 0.6791], ["O", 0.1962, 0.5381, 0.9554], ["O", 0.5618, 0.6207, 0.7648], ["O", 0.623, 0.2493, 0.7499], ["Hf", 0.8758, 0.3703, 0.908], ["O", 0.1265, 0.1267, 0.9866], ["Zr", 0.4037, 0.6157, 0.6451], ["O", 0.5626, 0.5349, 0.6138], ["O", 0.867, 0.0983, 0.7287], ["O", 0.629, 0.4476, 0.697], ["O", 0.4631, 0.0255, 0.5126], ["O", 0.4415, 0.8817, 0.7979], ["Zr", 0.4699, 0.7897, 0.8883], ["O", 0.0655, 0.7448, 0.8611], ["O", 0.3545, 0.3677, 0.4782], ["O", 0.8814, 0.8754, 0.985], ["O", 0.3278, 0.9693, 0.5843], ["O", 0.4257, 0.0968, 0.6481], ["O", 0.8728, 0.8881, 0.5726], ["Zr", 0.5274, 0.136, 0.7058], ["O", 0.351, 0.2517, 0.5763], ["Zr", 0.704, 0.2759, 0.8183], ["Hf", 0.0259, 0.9914, 0.5771], ["Hf", 0.4979, 0.4469, 0.7412], ["O", 0.9411, 0.8592, 0.7577], ["O", 0.2552, 0.9839, 0.8435], ["O", 0.1415, 0.0716, 0.6255], ["O", 0.2571, 0.9596, 0.9496], ["Zr", 0.9867, 0.4339, 0.6417], ["O", 0.0101, 0.4856, 0.8821], ["O", 0.034, 0.0101, 0.5101], ["O", 0.519, 0.9746, 0.8828], ["Zr", 0.6743, 0.851, 0.5656], ["O", 0.5648, 0.426, 0.8102], ["O", 0.3335, 0.4107, 0.7806], ["O", 0.5048, 0.8029, 0.5733], ["Hf", 0.3988, 0.3674, 0.8415], ["O", 0.6279, 0.9786, 0.7277], ["O", 0.3028, 0.7756, 0.6381], ["O", 0.1947, 0.1875, 0.693], ["O", 0.6466, 0.0388, 0.5841], ["Zr", 0.463, 0.4257, 0.5711], ["O", 0.1317, 0.6233, 0.4719], ["Hf", 0.6894, 0.6092, 0.8141], ["Zr", 0.1042, 0.1338, 0.8396], ["O", 0.9693, 0.2792, 0.9534], ["O", 0.3702, 0.3796, 0.983], ["O", 0.4885, 0.784, 0.9527], ["O", 0.7375, 0.0878, 0.8145], ["O", 0.5188, 0.5002, 0.5122], ["O", 0.9112, 0.7006, 0.5096], ["O", 0.835, 0.3426, 0.7721], ["Zr", 0.2469, 0.2872, 0.634], ["O", 0.9565, 0.9378, 0.6555], ["O", 0.6796, 0.2012, 0.6611], ["O", 0.9471, 0.2611, 0.6731], ["O", 0.1025, 0.3402, 0.5955], ["O", 0.6956, 0.803, 0.7862], ["O", 0.5944, 0.6751, 0.8644], ["Zr", 0.2544, 0.2427, 0.753], ["O", 0.2951, 0.7873, 0.4987], ["O", 0.7827, 0.4414, 0.847], ["O", 0.1194, 0.5565, 0.8059], ["O", 0.1415, 0.2491, 0.5024], ["Hf", 0.2618, 0.9313, 0.761], ["O", 0.8149, 0.2558, 0.5084], ["Zr", 0.96, 0.775, 0.6899], ["O", 0.3904, 0.1027, 0.7642], ["Hf", 0.7433, 0.2095, 0.595], ["O", 0.3575, 0.5602, 0.7126], ["O", 0.7164, 0.0276, 0.9558], ["O", 0.7844, 0.4655, 0.9523], ["Hf", 0.186, 0.5215, 0.7385], ["O", 0.0676, 0.7622, 0.9487], ["Hf", 0.165, 0.5887, 0.8926], ["Zr", 0.6232, 0.1202, 0.9119], ["O", 0.309, 0.485, 0.8749], ["O", 0.2916, 0.7434, 0.8888], ["O", 0.5831, 0.2725, 0.5716], ["Hf", 0.2891, 0.9569, 0.6523], ["O", 0.1565, 0.9363, 0.7031], ["O", 0.7477, 0.2384, 0.8886], ["O", 0.5236, 0.2178, 0.9526], ["O", 0.5218, 0.2122, 0.8514], ["Hf", 0.7814, 0.9711, 0.7669], ["Zr", 0.9448, 0.7196, 0.5743], ["Zr", 0.9701, 0.4367, 0.8118], ["O", 0.9146, 0.1411, 0.5791], ["Hf", 0.4627, 0.1006, 0.5742], ["O", 0.3609, 0.4284, 0.6327], ["Zr", 0.9848, 0.2985, 0.5386], ["Zr", 0.7015, 0.6011, 0.6566], ["O", 0.4076, 0.2901, 0.7111], ["O", 0.8576, 0.37, 0.5924], ["O", 0.9831, 0.2697, 0.8473], ["O", 0.0375, 0.0117, 0.8796], ["O", 0.635, 0.1301, 0.471], ["O", 0.7554, 0.6993, 0.5979], ["O", 0.9848, 0.6311, 0.6343]]}, "definitions": "The barrier for holes is the channel's valence edge less the insulator's, and that for electrons is the insulator's conduction edge less the channel's. By our own rule, the glass's valence edge passes over one filled level for every 20 anions, which in oxides usually puts it 0.2 to 0.7 eV under the highest, and with nitrogen can put it further. Its conduction edge passes over up to as many empty levels that are spread over fewer than ten atoms.", "run_times": ["r²SCAN and HSE06 on the channel's crystal in our DFT code (8 atoms): 26 s on 16 vCPUs (Intel Xeon).", "melt, quench and vibrations of the glass with PET-MAD, 6 runs (99 atoms): 1,718 to 1,877 s each on 4 vCPUs (AMD EPYC).", "r²SCAN relaxation of the glass in our DFT code, 6 runs (99 atoms): 141 to 843 s each on 16 vCPUs (AMD EPYC, Intel Xeon).", "levels of the glass in our DFT code, once with HSE06 and twice with dielectric-dependent PBE0, 6 runs (99 atoms): 269 to 452 s each on 16 vCPUs (AMD EPYC).", "melt and quench of the insulator on the channel with PET-MAD, 10 runs (209 atoms): 572 to 1,321 s each on 16 vCPUs (AMD EPYC, Intel Xeon).", "r²SCAN relaxation of the stack in our DFT code, 10 runs (209 atoms): 107 to 210 s each on 16 vCPUs (AMD EPYC, Intel Xeon)."]}